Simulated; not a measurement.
{"formula": "CaCu2Si2", "space_group": "I4/mmm", "property": "vacancy", "of": {"defect": "Ca vacancy", "charge": 0}, "method": {"name": "r²SCAN supercell, relaxed in a fixed cell", "program": "dft", "known_error": "In 25 pure metals the vacancy's energy was 0.3 eV from the measured one on average and up to 1.1 eV off; no alloy or metallic compound was checked, and of magnetic compounds only two oxides, whose O vacancies were 0.3 and 0.9 eV too high."}, "notes": ["It is in a supercell of 60 atoms that repeats every 9.9 Å.", "In the compound the chemical potential of Ca is at most its element's, and wherever it is lower, the vacancy costs less by as much."], "values": {"formation_energy_with_its_atom_put_in_its_element_eV": 3.93, "the_same_with_no_atom_moved_eV": 3.97, "element_as": "fcc Ca (space group Fm-3m)", "change_of_net_moment_muB": 0.0}, "structure": {"cell": {"a": 4.035, "c": 9.855}, "sites": [["Ca", "2a", 0, 0, 0], ["Cu", "4d", 0, 0.5, 0.25], ["Si", "4e", 0, 0, 0.3798]], "relaxed_in": "r²SCAN", "starting_structure": "a measured one from the Crystallography Open Database"}, "ground_state": {"method": "r²SCAN", "program": "dft", "energy_above_hull_meV_per_atom": 0, "magnetic_order": "none"}, "notes_on_the_results": {"notes": ["Relaxing moves the nearest atoms: 8 Si by 0.04 Å inwards; 8 Cu by 0.01 Å inwards.", "A learned potential (PET-OMat) gave DFT its first guess, and found no other low minimum by pushing the atoms around this vacancy."]}, "run_times": {"this_property": ["The learned potential PET-OMat, relaxations of a supercell with a vacancy (59 atoms, 1 defect position): 37 s on 16 vCPUs (AMD EPYC).", "r²SCAN relaxation in a fixed cell, 2 runs (18 k-points, 4 steps): 33 s (59 atoms) and 36 s (60 atoms) on 16 vCPUs (AMD EPYC).", "r²SCAN single point, 4 runs (59 atoms): from 19 s (18 k-points) to 3.6 min (175 k-points) on 16 vCPUs, summing to 5.8 min.", "r²SCAN single point, 2 runs (5 atoms): 13 s (216 k-points) and 72 s (2,100 k-points) on 4 vCPUs (AMD EPYC).", "Together these used 2.1 vCPU-hours.", "Its runs, timed or not, include those on the perfect crystal, but not any shared ones behind its element's energy."]}}